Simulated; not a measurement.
{"formula": "MnOF", "space_group": "P4_12_12", "property": "Bader charges", "method": {"name": "r²SCAN+U (U = 1.7 eV on Mn), with Bader's analysis of the density", "program": "our DFT code", "known_error": "In our tests on over 100 crystals, our DFT code's and VASP's mean charges of an element differed by 0.01 e in the median, and by about 0.3 e at most, in perchlorates, where our DFT code's match a calculation with all the electrons."}, "notes": ["A Bader charge is not an oxidation state: in a salt it's usually smaller, and in an alloy it also counts how the atoms share the space.", "Our own script averages the atoms' charges, and gives any maximum of the density on a bond between two like atoms of a non-metal or metalloid to those atoms.", "The remaining notes are on the crystal's structure and ground state.", "In our tests on oxides, the gap in r²SCAN with a U missed measured ones by 0.5 eV on average, and was about as often too wide as too narrow.", "r²SCAN+U can choose the wrong magnetic order, or give one to a crystal that really has none."], "structure": {"cell": {"a": 4.566, "c": 6.199}, "sites": [["Mn", "4a", 0.029, 0.029, 0], ["O", "4a", 0.324, 0.324, 0], ["F", "4a", 0.727, 0.727, 0]], "relaxed_in": "r²SCAN+U (U = 1.7 eV on Mn)", "starting_structure": "a calculated one from the Alexandria database"}, "values": {"mean_charges_e": {"Mn": 1.93, "O": -1.15, "F": -0.77}, "mean_basin_volumes_Å3": {"Mn": 8.0, "O": 12.6, "F": 11.7}}, "ground_state": {"method": "r²SCAN+U", "program": "our DFT code", "energy_above_hull_meV_per_atom": 17, "magnetic_order": "ferromagnetic"}, "notes_on_the_results": {"notes": ["The remaining notes are on the crystal's structure and ground state.", "The gap depends on the magnetic order: on the k-points of the final runs in r²SCAN+U, an order with opposed spins at +11.0 meV per Mn has a gap about 0.5 eV wider than the given order's."]}, "run_times": {"this_property": ["Our DFT code, r²SCAN+U single point with Bader charges (12 atoms, 320 k-points, spin-polarised): 73 s on 4 vCPUs (AMD EPYC)."]}}